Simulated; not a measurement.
{"formula": "Fe4O3F5", "space_group": "P-1", "property": "relaxed structure and formation energy", "method": {"name": "r²SCAN+U (U = 2.5 eV on Fe)", "program": "dft", "known_error": "On oxides and halides with a U in our tests, it missed measured formation enthalpies by 0.03 eV per atom and volumes by 1% on average. Its competing phases and elements may have used any of our builds. Put on one zero, their energies agreed within 0.13 meV per atom in nine of ten, but about one magnetic run in fifty ended in another state."}, "notes": ["A learned potential took the relaxation's first steps, and DFT finished it. No distortion of lower symmetry was looked for, except any that an order of spins or orbitals brings, so the crystal may be unstable against one.", "The hull is built from a list of measured and predicted phases of these elements, in the same method. Most of those were relaxed by a learned potential and then loosely by DFT, which in a few left the potential's cell as it was.", "The energies of the metals with a U, and of O₂, F₂ and Cl₂, each have a shift that is fitted to measured formation enthalpies.", "In our tests on fluorides of Cr and Co, the method favoured the metal's higher valence by about 0.2 eV per metal atom, which bears on the energy above the hull.", "A label such as Fe1 counts that element's sites, in the structure's order.", "The formation energy is relative to Fe's fitted energy, O₂'s fitted energy and F₂'s fitted energy.", "In our tests on five chlorides and bromides, the gap in r²SCAN with a U was up to 1.5 eV too narrow. We have tested no fluoride, whose gap may be several eV too narrow.", "r²SCAN+U can choose the wrong magnetic order, or give one to a crystal that really has none."], "caution": "Some of these results are doubtful; see the notes after them.", "structure": {"cell": {"a": 4.663, "b": 7.683, "c": 7.839, "alpha": 105.33, "beta": 90.08, "gamma": 90.61}, "sites": [["Fe", "1a", 0, 0, 0], ["Fe", "1g", 0, 0.5, 0.5], ["Fe", "2i", 0.0471, 0.2611, 0.7398], ["Fe", "2i", 0.4415, 0.1334, 0.3604], ["Fe", "2i", 0.4811, 0.3663, 0.0997], ["O", "2i", 0.1956, 0.277, 0.5219], ["O", "2i", 0.2974, 0.4097, 0.8985], ["O", "2i", 0.2961, 0.154, 0.1411], ["F", "2i", 0.2028, 0.7723, 0.0524], ["F", "2i", 0.2128, 0.0269, 0.7541], ["F", "2i", 0.2155, 0.5343, 0.2722], ["F", "2i", 0.2991, 0.9001, 0.4011], ["F", "2i", 0.3051, 0.6628, 0.6714]], "relaxed_in": "r²SCAN+U (U = 2.5 eV on Fe)", "before_relaxation": {"source": "a calculated one from the Materials Project", "space_group": "P-1", "cell": {"a": 4.762, "b": 7.835, "c": 7.953, "alpha": 105.43, "beta": 90.28, "gamma": 90.56}, "sites": [["Fe", "1a", 0, 0, 0], ["Fe", "1g", 0, 0.5, 0.5], ["Fe", "2i", 0.0418, 0.2587, 0.7396], ["Fe", "2i", 0.448, 0.1333, 0.3621], ["Fe", "2i", 0.4854, 0.3689, 0.1019], ["O", "2i", 0.1935, 0.2708, 0.5239], ["O", "2i", 0.3021, 0.4088, 0.898], ["O", "2i", 0.3065, 0.1576, 0.1443], ["F", "2i", 0.1983, 0.7707, 0.0488], ["F", "2i", 0.2078, 0.0256, 0.7552], ["F", "2i", 0.2123, 0.5344, 0.2728], ["F", "2i", 0.3038, 0.9012, 0.3997], ["F", "2i", 0.3073, 0.6585, 0.664]]}}, "values": {"formation_energy_eV_per_atom": -2.189, "energy_above_hull_meV_per_atom": 34, "band_gap_eV": 1.1, "gap_is_direct": false, "least_direct_gap_eV": 1.25, "density_g_per_cm3": 4.49, "volume_Å3_per_atom": 11.28, "magnetic_order": "ferrimagnetic", "kind_of_order_is_decided_in_this_method": true, "net_moment_μB_per_formula_unit": 1.0, "dimensions_of_bonding": 3, "is_polar": false, "nearest_neighbours_Å": {"Fe–O": 1.85, "Fe–F": 2.0}, "neighbours": {"Fe1 and Fe2": "2 O at 1.95 to 2.00 Å and 4 F at 2.11 to 2.23 Å [FeO₂F₄ octahedron, uneven bonds, angles 76 to 104°]", "Fe3 and Fe4": "2 O at 1.85 to 1.89 Å and 4 F at 2.00 to 2.30 Å [FeO₂F₄ octahedron, uneven bonds, angles 75 to 109°]", "Fe5": "3 O (1 at 1.90, 1 at 1.94 and 1 at 1.99 Å) and 3 F (1 at 2.02, 1 at 2.04 and 1 at 2.12 Å) [FeO₃F₃ octahedron, angles 77 to 106°]", "O1, O2 and O3": "3 Fe at 1.85 to 2.00 Å", "F1, F3 and F5": "3 Fe at 2.02 to 2.13 Å", "F2": "3 Fe (1 at 2.00, 1 at 2.09 and 1 at 2.23 Å)", "F4": "3 Fe (1 at 2.01, 1 at 2.14 and 1 at 2.30 Å)"}, "shortest_distances_of_other_pairs_Å": {"Fe–Fe": 2.9}, "lowest_mixture_of_other_formulas": [{"formula": "Fe2O3", "space_group": "R-3c", "share_of_atoms": 0.417, "formation_energy_eV_per_atom": -1.703, "structure_is_from": "the Materials Project"}, {"formula": "FeF3", "space_group": "R-3c", "share_of_atoms": 0.333, "formation_energy_eV_per_atom": -2.638, "structure_is_from": "the Materials Project"}, {"formula": "FeF2", "space_group": "P4_2/mnm", "share_of_atoms": 0.25, "formation_energy_eV_per_atom": -2.537, "structure_is_from": "the Materials Project"}], "energy_above_that_mixture_meV_per_atom": 34}, "notes_on_the_results": {"notes": ["Through their 2 O and 4 F, Fe1 to Fe4 each share edges with 2 Fe, and corners with 8 Fe (Fe–O/F–Fe 123 to 136°). Through its 3 O and 3 F, Fe5 shares edges with 2 Fe, and corners with 8 Fe (Fe–O/F–Fe 123 to 136°).", "Another structure of this formula, one from the Materials Project in space group Imm2, lies 4 meV per atom above the crystal, which counts as a tie, and has nearly the same volume.", "Occupations of the d shells' natural orbitals, out of 1 for each spin, with U = 2.5 eV on Fe: Fe1, majority 1.00, 0.99 × 3, 0.96 and minority 0.98, 0.14, 0.05 × 3; Fe2, majority 1.00 × 2, 0.99 × 2, 0.97 and minority 0.99, 0.13, 0.06, 0.05, 0.03; Fe3, majority 1.00, 0.99 × 3, 0.98 and minority 0.26, 0.19, 0.14, 0.11, 0.08; Fe4, majority 1.00, 0.99 × 4 and minority 0.25, 0.20, 0.15, 0.12, 0.07. Other sites are left out.", "The electrons with a U may settle in several states, and this is the lowest that a search found in this cell.", "The band gap runs from the top of the valence bands at the zone-boundary point k = (0.5, 0, 0) in the majority spin to the bottom of the conduction bands at the zone-boundary point k = (0.5, −0.5, 0.5) in the other. The least direct gap within one spin lies at a point near k = (0.13, −0.3, 0.15). Here k is in the reciprocal axes of the conventional cell."]}, "run_times": {"relaxation_and_ground_state": ["The learned potential PET-OMat, first guess at the structure, which DFT may not use (24 atoms): 12 s on 4 vCPUs (AMD EPYC).", "r²SCAN+U single point, 72 runs: from 9 s (24 atoms, 24 k-points, spin-polarised, light settings) to 2.2 min (48 atoms, 36 k-points, spin-polarised, light settings) on 16 vCPUs, summing to 57 min.", "r²SCAN+U search for the lowest filling of the orbitals, 2 runs (24 atoms, 12 k-points, spin-polarised, light settings): 98 s to 14 min each on 4 vCPUs (Intel Xeon).", "r²SCAN+U relaxation, 2 runs (24 atoms, spin-polarised): 34 s (36 k-points, 9 steps) and 1.7 min (72 k-points, 8 steps) on 16 vCPUs.", "r²SCAN+U single point with band energies, 2 runs (24 atoms, 144 k-points, spin-polarised): 73 s (bands at 157 k-points) and 93 s (bands at 44 k-points) on 16 vCPUs (Intel Xeon).", "Together these used 18 vCPU-hours."]}}